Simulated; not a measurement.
{"formula": "Zr13Ru2", "space_group": "P-1", "property": "orbital make-up of the electronic states", "method": {"name": "r²SCAN, with Löwdin's projections of the states", "program": "our DFT code", "known_error": "In our tests on 61 crystals, our DFT code and VASP agreed within 0.05 eV on a centre and 1 point on a share nine times in ten, but another choice of orbitals often changes a share by 10 to 60% of itself, and typically moves a centre by 0.1 eV, or by 0.3 for an early metal's d and 0.7 for a metal's p."}, "notes": ["Our DFT code projects the states on free atoms' orbitals, made orthogonal by Löwdin's method, and our own script averages over energy, so counts and shares are approximate.", "A shell's centre is the mean energy of the middle 80% of its filled states, over all its element's atoms, and its marks are the means around their 10% and 90% points. Its count includes its share of the bonds, so a formally empty shell has one too.", "Energies are from the Fermi level, and states are counted down to −12 eV, or −17 for Zr 4d. A shell may have gaps between its marks, so its centre is a mean and needn't be a level. Weight in a distant band can pull a mark far out, and the centre too.", "Densities of states are of both spins, and are converged to about 5%, except beside narrow peaks and in dips. Those at the Fermi level are averaged over about 0.1 eV, so beside a steep edge they take in its tail.", "The rest of the states lies in shells that aren't named, such as most elements' outer s, or in no orbital, as between the atoms. Most metals' empty p shells aren't projected on, so their neighbours' counts and shares take in part of that weight."], "values": {"filled_shells": {"Zr 4d": {"electrons_per_atom": 3.1, "centre_eV": -1.52, "lower_mark_eV": -3.2, "upper_mark_eV": -0.3}, "Ru 4d": {"electrons_per_atom": 7.4, "centre_eV": -2.69, "lower_mark_eV": -3.4, "upper_mark_eV": -1.2}}, "states_at_the_fermi_level_per_eV_per_atom": 1.01, "mean_states_per_eV_per_atom_in_ranges_from_the_fermi_level": {"−1.5 to 0 eV": 1.18, "−0.3 to 0 eV": 1.09, "0 to 0.3 eV": 0.96, "0 to 1.5 eV": 1.1}, "shares_at_the_fermi_level_percent": {"Zr 4d": 82, "Ru 4d": 5, "the rest": 13}, "states_at_the_fermi_level_per_eV_per_atom_of_its_element": {"Zr 4d": 0.96, "Ru 4d": 0.4}}, "structure": {"cell": {"a": 5.993, "b": 7.57, "c": 8.37, "alpha": 63.25, "beta": 90.76, "gamma": 79.62}, "sites": [["Zr", "1a", 0, 0, 0], ["Zr", "2i", 0.0398, 0.5565, 0.6662], ["Zr", "2i", 0.2008, 0.9863, 0.6399], ["Zr", "2i", 0.2389, 0.5986, 0.9955], ["Zr", "2i", 0.2582, 0.1393, 0.2256], ["Zr", "2i", 0.437, 0.2075, 0.8511], ["Zr", "2i", 0.4728, 0.3483, 0.4209], ["Ru", "2i", 0.186, 0.751, 0.3329]], "relaxed_in": "r²SCAN", "starting_structure": "a calculated one from the Alexandria database"}, "ground_state": {"method": "r²SCAN", "program": "our DFT code", "energy_above_hull_meV_per_atom": 91, "magnetic_order": "none"}, "notes_on_the_results": {"notes": ["Within 1.5 eV of the Fermi level the density of states, per eV and atom and averaged over about 0.1 eV, is highest (1.40) at +0.85 eV. Within 1.5 eV of the Fermi level it is lowest (0.88) at +0.30 eV."]}, "run_times": {"this_property": ["Our DFT code, r²SCAN single point with density of states (15 atoms, 180 k-points, 990-point k-mesh for the density of states): 3.1 min on 16 vCPUs (Intel Xeon)."]}}